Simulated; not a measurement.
{"formula": "La2Cu3AgGa4", "space_group": "P-4m2", "property": "plasma frequency and Fermi velocity", "method": {"name": "r²SCAN", "program": "The DFT code and BoltzTraP2 26.3.1", "known_error": "In our tests on 28 metals, its plasma frequencies missed the measured ones by 13% in the median and were mostly too high, most of all in the magnets Fe and FeSn, at 1.7 and 2.6 times the measured."}, "notes": ["BoltzTraP2 interpolated the bands from 1768 irreducible k-points. The sums over the Fermi surface are at 300 K, without spin–orbit coupling. The plasma frequency is Drude's, unscreened. All electrons are taken to have one mean free path λ, which isn't calculated. Correlations that make electrons heavier are left out."], "values": {"plasma_frequency_eV": 4.88, "rms_fermi_velocity_1e5_m_per_s": 5.26, "resistivity_times_mean_free_path_1e-16_ohm_m2": 11.9, "lowest_plasma_frequency_eV": 4.22, "highest_plasma_frequency_eV": 5.17, "resistivity_times_mean_free_path_along_best_axis_1e-16_ohm_m2": 10.5, "resistivity_times_mean_free_path_along_worst_axis_1e-16_ohm_m2": 16.2}, "structure": {"cell": {"a": 4.311, "c": 10.216}, "sites": [["La", "2g", 0, 0.5, 0.2548], ["Cu", "1a", 0, 0, 0], ["Cu", "2g", 0, 0.5, 0.6238], ["Ag", "1b", 0.5, 0.5, 0], ["Ga", "1c", 0.5, 0.5, 0.5], ["Ga", "1d", 0, 0, 0.5], ["Ga", "2g", 0, 0.5, 0.8623]], "relaxed_in": "r²SCAN", "starting_structure": "a calculated one from the Alexandria database"}, "ground_state": {"method": "r²SCAN", "program": "dft", "energy_above_hull_meV_per_atom": 32, "magnetic_order": "none"}, "notes_on_the_results": {"notes": ["The plasma frequency is 5.17 eV in the ab plane and 4.22 along c, with a root mean square of 4.88. On their own k-mesh, these sums have 0.63 states per eV and atom at the Fermi level.", "The resistivity times λ is 10.5 × 10⁻¹⁶ Ω m² in the ab plane and 16.2 along c, with a harmonic mean of 11.9."]}, "run_times": {"this_property": ["r²SCAN single point with band energies (10 atoms, 256 k-points, bands at 50 k-points): 31 s on 4 vCPUs (AMD EPYC).", "r²SCAN single point with band energies, 9 runs (10 atoms, 256 k-points): from 12 s (bands at 126 k-points) to 42 s (bands at 884 k-points) on 16 vCPUs (AMD EPYC), summing to 4.3 min.", "BoltzTraP2, band interpolation and Boltzmann transport, 5 runs (10 atoms, 7 bands): from 6 s (276 irreducible k-points) to 25 s (1,768 irreducible k-points) on 4 vCPUs, summing to 55 s.", "Together these used 74 vCPU-minutes."]}}